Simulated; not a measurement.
{"formula": "ZrBeSi", "space_group": "P6_3/mmc", "property": "optical response and colour of a metal", "method": {"name": "r²SCAN", "program": "dft", "known_error": "In our tests on 21 metals, its reflectance near 633 nm missed the measured one by 4 percentage points in the median, but by 19 to 28 in copper, TiN and AuAl₂, and in an earlier test by 38 in VN."}, "notes": ["The spectrum is that of independent particles, without local fields or spin–orbit coupling. The free electrons' damping isn't calculated, but taken as 0.1 eV. The transitions between bands are smeared by 0.1 eV, and their lifetimes, which would smooth peaks and dips, are left out.", "A reflectance is a flat surface's at normal incidence, and the colour is that of its mirror reflection in daylight. They and ε are means over polarisations. The film is free-standing and has that mean ε, and the sunlight is AM1.5G. The sphere is far smaller than the wavelength, and a value for a range is a mean over photon energy.", "The lowest plasmon is taken as the first energy at which ε₁ rises through zero with an ε₂ under 2, or under 5 if that zero is sharp. The strongest peak of energy loss can lie far higher. Over 8 eV ε₁ often grazes zero, so the plasmon can be many eV wide, and another zero could have counted. Its energy hasn't been tested against measurement."], "structure": {"cell": {"a": 3.729, "c": 7.238}, "sites": [["Zr", "2a", 0, 0, 0], ["Be", "2c", "1/3", "2/3", 0.25], ["Si", "2d", "1/3", "2/3", 0.75]], "relaxed_in": "r²SCAN", "starting_structure": "a calculated one from the Materials Project"}, "values": {"unscreened_plasma_energy_of_free_electrons_eV": 2.67, "polarisation_of_plasmon_and_onset": "none, as they are those of the mean ε", "lowest_plasmon_eV": 18.16, "interband_onset_eV": null, "reflectance_percent": {"450 nm": 48, "550 nm": 51, "633 nm": 52, "650 nm": 52}, "permittivity_at_633_nm": {"ε1": 4.0, "ε2": 21}, "interband_ε2": {"0.5 eV": 63, "0.75 eV": 42, "1 eV": 32, "1.25 eV": 26, "1.5 eV": 23, "2 eV": 21, "3 eV": 15, "5 eV": 11}, "colour_CIELAB": {"L*": 77, "a*": 0, "b*": 3, "C*": 3}, "sunlight_absorbed_by_an_opaque_piece_percent": 46, "daylight_through_a_10_nm_film_percent": 23, "width_of_hyperbolic_range_eV": 0.0, "absorption_of_a_small_sphere_in_water_um2_per_um3": {"400 to 700 nm": 14, "700 to 1350 nm": 5.1}, "mean_interband_ε2_from_800_to_2500_nm": 35}, "ground_state": {"method": "r²SCAN", "program": "dft", "energy_above_hull_meV_per_atom": 0, "magnetic_order": "none"}, "notes_on_the_results": {"notes": ["The mean ε₁ first rises through zero at 0.86 eV, but with an ε₂ of 38 that is too damped to count as a plasmon. The lowest zero that is sharp, or has little loss, is the plasmon at 18.16 eV.", "The mean ε₂ of the transitions between bands is already over 1 at 0.3 eV, the lowest energy that is looked at, so no onset is given. A clear window, in which it stays under 1 just above the plasmon, is looked for only where the plasmon lies under 5 eV.", "The absorption of a small sphere of it in water has no strong, clear peak between 0.5 and 5 eV, but rises to 43 μm² per μm³ by 5 eV. The sphere's plasmon needs ε₁ near −3.5 and a small ε₂.", "From 3.56 eV to 5.78 eV, ε₁ is negative for one polarisation and positive for another, and that is the widest of several such stretches. But to count as hyperbolic it has to be larger in size than ε₂ in both, and no such range is 0.05 eV wide. Within that stretch it comes nearest at 4.68 eV, where ε is 4.0 + 10i across c and −3.5 + 10i along c."]}, "run_times": {"this_property": ["r²SCAN single point with independent-particle optics (6 atoms, 864 k-points, 38 empty bands): 7.4 min on 4 vCPUs (AMD EPYC)."]}}